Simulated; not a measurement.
{"formula": "C17H11NdO11", "space_group": "P-1", "property": "effective masses", "method": {"name": "r²SCAN+rVV10 without spin–orbit coupling or phonons, as the bare bands' conductivity masses, averaged over each edge's carriers at 300 K", "program": "Our DFT code and BoltzTraP2 26.3.1"}, "notes": ["A carrier's mass is the harmonic mean over directions.", "The distance to the next band is the least at one k-point, among the states within 0.1 eV of the edge.", "A density-of-states mass gives the effective density of states at 300 K, and can lie under the conductivity mass where a band isn't parabolic.", "Real 4f levels, which are left out, can lie within the gap, and then take the place of a band edge.", "Coordinates of k are in the reciprocal axes of the conventional cell.", "The remaining notes are on the crystal's structure and ground state.", "Nd is calculated as trivalent, with its 4f electrons held in the core, so their moment and levels are left out. Its PAW file is pslibrary's, regenerated with an added f projector that was set by agreement with VASP.", "The gap in r²SCAN+rVV10 is usually too narrow, but the 4f levels that are left out, above all Pr's and Tb's, can really lie inside a wide gap, and make the real one narrower still."], "caution": "Some of these results are doubtful; see the notes after them.", "structure": {"cell": {"a": 8.808, "b": 8.715, "c": 12.559, "alpha": 81.83, "beta": 69.72, "gamma": 60.02}, "sites": [["Nd", "2i", 0.0831, 0.27, 0.0862], ["H", "2i", 0.0553, 0.0432, 0.348], ["H", "2i", 0.0635, 0.5384, 0.2709], ["H", "2i", 0.1367, 0.501, 0.6033], ["H", "2i", 0.16, 0.2323, 0.5621], ["H", "2i", 0.2133, 0.9043, -0.0088], ["H", "2i", 0.2695, 0.6032, 0.5169], ["H", "2i", 0.3407, 0.8744, 0.3854], ["H", "2i", 0.3892, 0.9344, 0.9462], ["H", "2i", 0.3809, 0.8289, 0.7889], ["H", "2i", 0.4537, 0.684, 0.0352], ["H", "2i", 0.4922, 0.4958, 0.6392], ["C", "2i", 0.1101, 0.9758, 0.7038], ["C", "2i", 0.153, 0.6455, 0.0606], ["C", "2i", 0.183, 0.5569, 0.2506], ["C", "2i", 0.2482, 0.6144, 0.1444], ["C", "2i", 0.2465, 0.4893, 0.525], ["C", "2i", 0.2583, 0.024, 0.6767], ["C", "2i", 0.2644, 0.1591, 0.6035], ["C", "2i", 0.2696, 0.5261, 0.3312], ["C", "2i", 0.3313, 0.3924, 0.8381], ["C", "2i", 0.3241, 0.1323, 0.2319], ["C", "2i", 0.3912, 0.93, 0.7307], ["C", "2i", 0.4001, 0.6411, 0.1178], ["C", "2i", 0.4059, 0.1987, 0.5865], ["C", "2i", 0.4294, 0.54, 0.3029], ["C", "2i", 0.4523, 0.9046, 0.3673], ["C", "2i", 0.4616, 0.0367, 0.2934], ["C", "2i", 0.492, 0.6001, 0.1965], ["O", "2i", 0.0316, 0.0065, 0.6247], ["O", "2i", 0.0674, 0.9086, 0.7939], ["O", "2i", 0.0728, 0.5563, 0.0656], ["O", "2i", 0.1474, 0.7596, 0.9862], ["O", "2i", 0.1578, 0.1638, 0.2775], ["O", "2i", 0.1888, 0.4811, 0.4357], ["O", "2i", 0.2087, 0.5073, 0.796], ["O", "2i", 0.2582, 0.9874, -0.0067], ["O", "2i", 0.3148, 0.2799, 0.9085], ["O", "2i", 0.3764, 0.1802, 0.1319], ["O", "2i", 0.416, 0.3385, 0.5252]], "relaxed_in": "r²SCAN+rVV10", "starting_structure": "a measured one from the Crystallography Open Database"}, "values": {"electron_mass_mₑ": 11, "electron_masses_by_direction_mₑ": {"at 9° from [11−1]": 8.3, "at 19° from [1−1−1]": 9.1, "at 24° from a": 21}, "electron_mass_within_layers_mₑ": 12, "electron_density_of_states_mass_mₑ": 7.2, "effective_density_of_conduction_states_at_300_K_per_cm3": 4.8e+20, "conduction_bottom_at": "zone-boundary point k = (0, 0, 0.5)", "distance_to_the_next_conduction_band_eV": 0.04, "hole_mass_mₑ": 9.8, "hole_masses_by_direction_mₑ": {"at 9° from [01−1]": 4.5, "at 21° from b": 17, "at 4° from the normal to the bc plane": 39}, "hole_mass_within_layers_mₑ": 7.8, "hole_density_of_states_mass_mₑ": 9.2, "effective_density_of_valence_states_at_300_K_per_cm3": 7.1e+20, "valence_top_at": "near k = (−0.2, 0.05, 0.09)", "distance_to_the_next_valence_band_eV": 0.0}, "ground_state": {"method": "r²SCAN+rVV10", "program": "our DFT code", "energy_above_hull_meV_per_atom": 184, "magnetic_order_without_4f_moments": "none"}, "notes_on_the_results": {"notes": ["HSE06 puts the valence top at zone-boundary point k = (0.5, 0, 0), so the holes' masses may differ from these."], "on_the_method": {"known_error": "We have no test on bands as narrow as its electrons' and holes', whose masses depend strongly on the functional, and whose real carriers often hop as small polarons."}}, "run_times": {"this_property": ["Our DFT code, r²SCAN+rVV10 single point with band energies, 6 runs (80 atoms, 12 k-points): from 15 s (bands at 2 k-points) to 2.0 min (bands at 320 k-points) on 16 vCPUs (AMD EPYC), summing to 6.8 min.", "BoltzTraP2, band interpolation and Boltzmann transport (80 atoms, 10 bands, 488 irreducible k-points): 4 s on 4 vCPUs (AMD EPYC).", "Together these used 1.8 vCPU-hours."]}}